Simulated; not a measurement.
{"formula": "CeCoH6", "space_group": "R-3m", "property": "effective masses", "method": {"name": "r²SCAN without spin–orbit coupling or phonons, as the bare bands' conductivity masses, averaged over each edge's carriers at 300 K", "program": "The DFT code and BoltzTraP2 26.3.1", "known_error": "We have no test on magnets or on bands as narrow as its holes', whose masses depend strongly on the functional, and whose real carriers often hop as small polarons."}, "notes": ["A carrier's mass is the harmonic mean over directions.", "The distance to the next band is the least at one k-point, among the states within 0.1 eV of the edge.", "A density-of-states mass is that of one band with both spins which would hold as many carriers.", "The moments are held in their order, which a real crystal may have lost at 300 K. Another order, even of nearly the same energy, can halve or double a heavy mass.", "Coordinates of k are in the reciprocal axes of the conventional cell.", "The remaining notes are on the crystal's structure and ground state.", "r²SCAN leaves the 4f electron of trivalent Ce at the Fermi level, which can make an insulator a metal. A partly filled 4f shell has several states in r²SCAN, and a calculation can end in one that is up to 0.1 eV per atom above the lowest.", "Beside the open 4f shell of trivalent Ce, Eu or Yb, the gap in r²SCAN usually opens at the 4f levels, and was 4 to 8 times too narrow in our tests on five oxides.", "r²SCAN can choose the wrong magnetic order, or give one to a crystal that really has none."], "caution": "Some of these results are doubtful; see the notes after them.", "structure": {"cell": {"a": 4.479, "c": 11.233}, "sites": [["Ce", "3a", 0, 0, 0], ["Co", "3b", 0, 0, 0.5], ["H", "18h", 0.1697, 0.8303, 0.2402]], "relaxed_in": "r²SCAN", "starting_structure": "a calculated one from the Alexandria database"}, "values": {"electron_mass_mₑ": 0.93, "electron_masses_by_direction_mₑ": {"in the ab plane": 0.92, "along c": 0.95}, "electron_density_of_states_mass_mₑ": 1.5, "effective_density_of_conduction_states_at_300_K_per_cm3": 4.4e+19, "conduction_bottom_at": "zone-boundary point k = (0, 0.5, 1)", "distance_to_the_next_conduction_band_of_its_spin_eV": 0.39, "distance_to_the_conduction_bottom_of_the_other_spin_eV": 0.09, "hole_mass_mₑ": 33, "hole_masses_by_direction_mₑ": {"in the ab plane": 37, "along c": 27}, "hole_density_of_states_mass_mₑ": 19, "effective_density_of_valence_states_at_300_K_per_cm3": 2e+21, "valence_top_at": "Γ", "distance_to_the_next_valence_band_of_its_spin_eV": 1.57, "distance_to_the_valence_top_of_the_other_spin_eV": 1.64}, "ground_state": {"method": "r²SCAN", "program": "dft", "energy_above_hull_meV_per_atom": 0, "magnetic_order": "ferromagnetic", "kind_of_order_is_decided_in_this_method": false}, "notes_on_the_results": {"notes": ["The gap of these bands, 0.48 eV, is well under HSE06's, 2.35, so their edges may be other states than the real ones, or have other shapes.", "The conduction band may be cerium's 4f, which r²SCAN misplaces.", "The remaining notes are on the crystal's structure and ground state.", "The magnetic order is undecided, since the lowest states are too close to rank with confidence.", "The gap depends on the order: in r²SCAN and on the same k-points, another state, with opposed spins and no net moment, has a gap that is 0.07 eV wider."]}, "run_times": {"this_property": ["r²SCAN single point with band energies (8 atoms, 784 k-points, bands at 85 k-points, spin-polarised): 38 s on 4 vCPUs (Intel Xeon).", "r²SCAN single point with band energies, 4 runs (8 atoms, 784 k-points, spin-polarised): from 14 s (bands at 221 k-points) to 19 s (bands at 320 k-points) on 16 vCPUs (Intel Xeon), summing to 66 s.", "BoltzTraP2, band interpolation and Boltzmann transport (8 atoms, 4 bands, 472 irreducible k-points): 13 s on 4 vCPUs (AMD EPYC).", "Together these used 21 vCPU-minutes."]}}